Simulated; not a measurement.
{"formula": "K2Hg2HfI6", "space_group": "C2/m", "property": "relaxed structure and formation energy", "method": {"name": "r²SCAN+rVV10", "program": "our DFT code"}, "notes": ["A learned potential took the relaxation's first steps, and DFT finished it. No distortion of lower symmetry was looked for, except any that an order of spins or orbitals brings, so the crystal may be unstable against one.", "The values with spin–orbit coupling rest on a further run, with no atom moved. All the others leave it out. In our tests on six compounds, our DFT code and VASP differed by 0.01 eV per atom on average in the coupling's effect on the formation energy.", "The hull is built from a list of measured and predicted phases of these elements, in the same method. Most of those were relaxed by a learned potential and then loosely by DFT, which in a few left the potential's cell as it was.", "In our tests the cohesive energies of 22 transition metals missed by 0.4 eV per atom on average, and a compound carries its elements' errors in proportion.", "A label such as I1 counts that element's sites, in the structure's order.", "The formation energy is relative to bcc K, solid Hg, hcp Hf and solid I₂.", "Our list of phases has no other structure of this formula, so none was compared.", "The gap of a halide in r²SCAN+rVV10 is typically 25 to 35% too narrow, by our tests.", "With spin–orbit coupling a gap in r²SCAN+rVV10 is usually too narrow, so it needn't be nearer the real one than the gap without."], "structure": {"cell": {"a": 7.764, "b": 15.712, "c": 8.524, "beta": 118.47}, "sites": [["K", "4g", 0, 0.319, 0], ["Hg", "4h", 0, 0.1842, 0.5], ["Hf", "2a", 0, 0, 0], ["I", "4i", 0.2024, 0, 0.7958], ["I", "8j", 0.2552, 0.1279, 0.2331]], "relaxed_in": "r²SCAN+rVV10", "before_relaxation": {"source": "a calculated one from the Alexandria database", "space_group": "C2/m", "cell": {"a": 8.459, "b": 14.873, "c": 9.702, "beta": 110.35}, "sites": [["K", "4g", 0, 0.332, 0], ["Hg", "4h", 0, 0.192, 0.5], ["Hf", "2a", 0, 0, 0], ["I", "4i", 0.2008, 0, 0.8149], ["I", "8j", 0.2103, 0.1351, 0.1867]]}}, "values": {"formation_energy_eV_per_atom": -0.998, "energy_above_hull_meV_per_atom": 115, "cohesive_energy_eV_per_atom": 2.7, "band_gap_eV": 1.83, "gap_is_direct": false, "least_direct_gap_eV": 1.92, "density_g_per_cm3": 5.16, "volume_Å3_per_atom": 41.55, "magnetic_order": "none", "formation_energy_with_spin_orbit_eV_per_atom": -0.971, "band_gap_with_spin_orbit_eV": 1.73, "least_direct_gap_with_spin_orbit_eV": 1.79, "dimensions_of_bonding": 3, "is_polar": false, "nearest_neighbours_Å": {"Hf–I": 2.85, "K–I": 3.44, "Hg–I": 3.66}, "neighbours": {"K": "6 I (2 at 3.44, 2 at 3.55 and 2 at 3.62 Å) and 2 Hg at 4.18 Å", "Hg": "6 I (4 at 3.66 and 2 at 3.77 Å) and 2 K at 4.18 Å", "Hf": "6 I (2 at 2.85 and 4 at 2.86 Å) [HfI₆ octahedron]", "I1": "1 Hf at 2.85 Å, 2 K at 3.55 Å and 2 Hg at 3.66 Å", "I2": "1 Hf at 2.86 Å, 2 K at 3.44 and 3.62 Å and 2 Hg at 3.66 and 3.77 Å"}, "lowest_mixture_of_other_formulas": [{"formula": "K2HfI6", "space_group": "P2_1/c", "share_of_atoms": 0.818, "formation_energy_eV_per_atom": -1.36, "structure_is_from": "Alexandria"}, {"formula": "Hg", "share_of_atoms": 0.182}], "energy_above_that_mixture_meV_per_atom": 115}, "notes_on_the_results": {"notes": ["Through its 6 I, Hg shares edges with 3 Hg and 2 Hf, and corners with 2 Hf. Through its 6 I, Hf shares edges with 4 Hg, and corners with 4 Hg. That count leaves out K.", "The crystal's strongest bonds, judged by their lengths, formed layers before its relaxation, and now form a three-dimensional network. A bond that joins them, Hg–I, has shortened from 4.08 to 3.66 Å.", "No moments survive from a start with parallel spins.", "The band gap is indirect, from the zone-boundary point k = (0, 1, 0) to Γ. The least direct gap lies at the zone-boundary point k = (0, 1, 0). Here k is in the reciprocal axes of the conventional cell."], "on_the_method": {"known_error": "On compounds with a large volume per atom in our tests, it missed measured formation enthalpies by 0.06 eV per atom and volumes by 1.7% on average. Its competing phases and elements may have used any of our builds. Put on one zero, their energies agreed within 0.13 meV per atom in nine of ten, but about one magnetic run in fifty ended in another state."}}, "run_times": {"relaxation_and_ground_state": ["The learned potential PET-MAD, first guess at the structure, which DFT may not use (11 atoms): 12 s on 4 vCPUs (AMD EPYC).", "Our DFT code, r²SCAN+rVV10 single point, 2 runs (11 atoms): 11 s (20 k-points) and 33 s (3×3×3 k-mesh, spin-polarised) on 4 vCPUs (Intel Xeon).", "Our DFT code, r²SCAN+rVV10 relaxation, 3 runs (11 atoms): from 13 s (3×3×3 k-mesh, 2 steps) to 22 s (108 k-points, 2 steps) on 16 vCPUs (Intel Xeon), summing to 53 s.", "Our DFT code, r²SCAN+rVV10 single point with band energies, 2 runs (11 atoms, 3×3×3 k-mesh): 14 s (bands at 67 k-points) and 23 s (bands at 48 k-points) on 16 vCPUs (Intel Xeon).", "Our DFT code, r²SCAN+rVV10+SOC single point with band energies, 2 runs (11 atoms, 20 k-points): 21 s (bands at 7 k-points) and 22 s (with a search for the band edges over many further k-points) on 16 vCPUs (Intel Xeon).", "Together these used 39 vCPU-minutes."]}}